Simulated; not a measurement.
{"formula": "NiAsF", "space_group": "P2_1", "property": "electric field gradients and quadrupole couplings", "method": {"name": "r²SCAN", "program": "our DFT code", "known_error": "In our tests on 74 crystals, none a known magnet or with a U, 83 quadrupole couplings lay typically 10% from the measured ones, but small ones can be far off, and in four salts with nearly degenerate d orbitals Fe's Mössbauer splittings were mostly 1.6 to 3 times too large."}, "notes": ["The gradients are for atoms at rest. Vzz is the tensor's principal value of largest size. A coupling is the size of eQVzz/h, for the isotope's tabulated quadrupole moment Q (Stone, IAEA, INDC(NDS)-0833, 2021).", "The gradient at Ni is less sure than the known error says. In our repeats of gradients over 0.3 × 10²¹ V/m² that passed our other checks, our DFT code's and VASP's sizes differed by over a quarter at 17 of 48 sites of Ni and 12 of 44 of Ir, against 4% of all others.", "The gradients are those of the magnetic state, whose order, uneven filling of the orbitals or slight distortion can give a site a gradient or an asymmetry that the structure's symmetry forbids. Where it makes a site's atoms differ, the largest is given. An NQR line leaves out the hyperfine field of that order, which would split it.", "The remaining notes are on the crystal's structure and ground state.", "r²SCAN can choose the wrong magnetic order, or give one to a crystal that really has none."], "caution": "Some of these results are doubtful; see the notes after them.", "values": {"sites": {"Ni": {"Vzz_1e21_V_per_m2": 3.84, "asymmetry": 0.85, "isotope": "61Ni", "quadrupole_coupling_size_MHz": 15.1, "highest_NQR_line_MHz": 8.39}, "As": {"Vzz_1e21_V_per_m2": -18.3, "asymmetry": 0.94, "Vzz_axis": "at 26° to its shortest bond (to Ni)", "isotope": "75As", "quadrupole_coupling_size_MHz": 137, "highest_NQR_line_MHz": 78.1}, "F": {"Vzz_1e21_V_per_m2": -9.52, "asymmetry": 0.27}}}, "structure": {"cell": {"a": 3.45, "b": 4.258, "c": 5.875, "beta": 93.43}, "sites": [["Ni", "2a", 0.2276, 0, 0.2961], ["As", "2a", 0.298, 0.699, 0.9623], ["F", "2a", 0.2489, 0.3188, 0.5391]], "relaxed_in": "r²SCAN", "starting_structure": "a calculated one from the Open Quantum Materials Database"}, "ground_state": {"method": "r²SCAN", "program": "our DFT code", "energy_above_hull_meV_per_atom": 349, "magnetic_order": "antiferromagnetic"}, "notes_on_the_results": {"notes": ["By Löwdin's projections, As's p orbital along the axis of Vzz holds 1.36 electrons, and the two across it 1.05 each on average. These counts move charge from anions to cations, so they compare only between sites with like neighbours, and to about 0.03 electron. In our tests such counts followed large changes of a gradient, but not always those of about 10%.", "Where the asymmetry is near 1, Vzz's sign and axis say little.", "The remaining notes are on the crystal's structure and ground state.", "The crystal's relaxation began in space group Pmn2_1 with 6 atoms in the primitive cell, and didn't keep that symmetry.", "Against the structure on which the magnetic orders were first compared, the lowest one's relaxation strains the crystal by up to 5.2% and shifts atoms by up to 0.16 Å.", "Without a U, the gap in r²SCAN of a compound with moments on an open d shell can be several times too narrow."]}, "run_times": {"this_property": ["Our DFT code, r²SCAN single point with electric field gradients (12 atoms, 252 k-points, spin-polarised): 36 s on 16 vCPUs (Intel Xeon).", "Our DFT code, r²SCAN single point (12 atoms, 252 k-points, spin-polarised): 32 s on 16 vCPUs (AMD EPYC).", "Together these used 18 vCPU-minutes."]}}